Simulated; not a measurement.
{"formula": "MgCdSn2As4", "space_group": "I-4", "property": "orbital make-up of the electronic states", "method": {"name": "r²SCAN+rVV10, with Löwdin's projections of the states", "program": "our DFT code", "known_error": "In our tests on 61 crystals, our DFT code and VASP agreed within 0.05 eV on a centre and 1 point on a share nine times in ten, but another choice of orbitals often changes a share by 10 to 60% of itself, and typically moves a centre by 0.1 eV, or by 0.3 for an early metal's d and 0.7 for a metal's p."}, "notes": ["Our DFT code projects the states on free atoms' orbitals, made orthogonal by Löwdin's method, and our own script averages over energy, so counts and shares are approximate.", "A shell's centre is the mean energy of the middle 80% of its filled states, over all its element's atoms, and its marks are the means around their 10% and 90% points. Its count includes its share of the bonds, so a formally empty shell has one too.", "In our tests against measurement (in arXiv:1505.05245 and arXiv:2007.11150), r²SCAN put the d states of Zn and Cd 1.6 to 3.2 eV too high.", "Energies are from the valence-band top, and states are counted down to −17 eV. A shell may have gaps between its marks, so its centre is a mean and needn't be a level. Weight in a distant band can pull a mark far out, and the centre too.", "The shares of the highest filled and the lowest empty state are means over any states that are degenerate with them. Those within 0.3 eV can differ, since a flatter band nearby can outweigh that state.", "The rest of the states lies in shells that aren't named, such as most elements' outer s, or in no orbital, as between the atoms. Most metals' empty p shells aren't projected on, so their neighbours' counts and shares take in part of that weight.", "These states are calculated without spin–orbit coupling, which would split Sn 5p."], "caution": "Some of these results are doubtful; see the notes after them.", "structure": {"cell": {"a": 6.095, "c": 11.903}, "sites": [["Mg", "2a", 0, 0, 0], ["Cd", "2c", 0, 0.5, 0.25], ["Sn", "2b", 0, 0, 0.5], ["Sn", "2d", 0, 0.5, 0.75], ["As", "8g", 0.2469, 0.252, 0.8765]], "relaxed_in": "r²SCAN+rVV10", "starting_structure": "a calculated one from the Open Quantum Materials Database"}, "values": {"filled_shells": {"Cd 4d": {"electrons_per_atom": 10.0, "centre_eV": -8.3, "lower_mark_eV": -8.6, "upper_mark_eV": -8.1}, "Sn 5s": {"electrons_per_atom": 1.3, "centre_eV": -7.91, "lower_mark_eV": -11.8, "upper_mark_eV": -5.3}, "Sn 5p": {"electrons_per_atom": 2.2, "centre_eV": null, "lower_mark_eV": null, "upper_mark_eV": -1.6}, "As 4s": {"electrons_per_atom": 1.7, "centre_eV": -10.54, "lower_mark_eV": -11.8, "upper_mark_eV": -5.5}, "As 4p": {"electrons_per_atom": 4.1, "centre_eV": -2.3, "lower_mark_eV": -5.5, "upper_mark_eV": -0.7}}, "shares_within_0.3_eV_of_the_valence_band_top_percent": {"As 4p": 91, "Sn 5p": 3, "Cd 4d": 2, "As 4s": 1, "the rest": 4}, "shares_within_0.3_eV_of_the_conduction_band_bottom_percent": {"As 4p": 28, "As 4s": 24, "Sn 5s": 21, "Sn 5p": 1, "the rest": 26}, "shares_of_the_highest_filled_state_percent": {"As 4p": 92, "Sn 5p": 3, "Cd 4d": 1, "the rest": 3}, "shares_of_the_lowest_empty_state_percent": {"As 4s": 29, "Sn 5s": 23, "As 4p": 18, "the rest": 30}}, "ground_state": {"method": "r²SCAN+rVV10", "program": "our DFT code", "energy_above_hull_meV_per_atom": 0, "magnetic_order": "none"}, "notes_on_the_results": {"notes": ["Part of Sn 5p lies far down, among the s bands, which pull its lower mark down to −10.9 eV, and can pull its centre too, which comes out at −4.27 eV, so neither is given as a value.", "At the conduction-band bottom the band is so light that few k-points lie near it, so the shares within 0.3 eV of it may be off by 10 points.", "The remaining notes are on the crystal's structure and ground state.", "At its size, the gap in r²SCAN+rVV10 is typically 20 to 40% too narrow, by our tests, and can be under half the real one."]}, "run_times": {"this_property": ["Our DFT code, r²SCAN+rVV10 single point with density of states (8 atoms, 6×6×6 k-mesh, 10×10×10 k-mesh for the density of states): 33 s on 16 vCPUs (Intel Xeon)."]}}